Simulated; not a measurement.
{"formula": "Fe2CuGa", "space_group": "I4/mmm", "property": "electric field gradients and quadrupole couplings", "method": {"name": "r²SCAN", "program": "dft", "known_error": "In our tests on 74 crystals, none a known magnet or with a U, 83 quadrupole couplings lay typically 10% from the measured ones, but small ones can be far off, and in four salts with nearly degenerate d orbitals Fe's Mössbauer splittings were mostly 1.6 to 3 times too large."}, "notes": ["The gradients are for atoms at rest. Vzz is the tensor's principal value of largest size. A coupling is the size of eQVzz/h, for the isotope's tabulated quadrupole moment Q (Stone, IAEA, INDC(NDS)-0833, 2021).", "The gradients are those of the magnetic state, whose order, uneven filling of the orbitals or slight distortion can give a site a gradient or an asymmetry that the structure's symmetry forbids. Where it makes a site's atoms differ, the largest is given. An NQR line leaves out the hyperfine field of that order, which would split it.", "The remaining notes are on the crystal's structure and ground state.", "r²SCAN puts the magnetic metals Cr, Fe and Co too low in energy beside many of their compounds, so one that has been made can seem unstable, most of all where that element is among its competing phases.", "r²SCAN can give a metal moments that are too large, or that the real one lacks, and can choose the wrong order."], "caution": "Some of these results are doubtful; see the notes after them.", "structure": {"cell": {"a": 3.551, "c": 7.732}, "sites": [["Fe", "4d", 0, 0.5, 0.25], ["Cu", "2a", 0, 0, 0], ["Ga", "2b", 0, 0, 0.5]], "relaxed_in": "r²SCAN", "starting_structure": "a calculated one from the Alexandria database"}, "values": {"sites": {"Fe": {"Vzz_1e21_V_per_m2": 3.98, "asymmetry": 0.0}, "Cu": {"Vzz_1e21_V_per_m2": -4.51, "asymmetry": 0.0, "Vzz_axis": "along c", "isotope": "63Cu", "quadrupole_coupling_size_MHz": 24.0, "highest_NQR_line_MHz": 12.0}, "Ga": {"Vzz_1e21_V_per_m2": -4.17, "asymmetry": 0.0, "isotope": "69Ga", "quadrupole_coupling_size_MHz": 17.3, "highest_NQR_line_MHz": 8.63}}}, "ground_state": {"method": "r²SCAN", "program": "dft", "energy_above_hull_meV_per_atom": 50, "magnetic_order": "ferromagnetic"}, "notes_on_the_results": {"notes": ["By Löwdin's projections, Cu's d orbitals hold 9.68 electrons, and dxy + dx²−y² − (dxz + dyz)/2 − dz² is −0.01, with z along the axis of Vzz. These counts move charge from anions to cations, so they compare only between sites with like neighbours, and to about 0.03 electron. A positive imbalance makes Vzz more positive, but uneven p orbitals, which aren't counted, often outweigh it.", "At Fe and Ga, a coarser mesh of k-points may change the gradient by up to a quarter, or by 0.04 × 10²¹ V/m² where it is small."]}, "run_times": {"this_property": ["r²SCAN single point with electric field gradients, 2 runs (4 atoms, spin-polarised): 44 s (8,192 k-points) and 95 s (21,296 k-points) on 16 vCPUs (AMD EPYC).", "r²SCAN single point (4 atoms, 4,500 k-points, spin-polarised): 46 s on 4 vCPUs (AMD EPYC).", "Together these used 40 vCPU-minutes."]}}